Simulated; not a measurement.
{"material": "amorphous Y₂Zr₂O₇ on GaN", "family": "amorphous insulators on GaN and silicon carbide", "design": {"channel": "GaN", "host": "Y", "guest": "Zr", "share": 0.5, "nitrogen": 0}, "what": "one periodic stack of amorphous Y₂Zr₂O₇ and GaN(0001), with two interfaces", "formula": "Ga120Y18Zr18H18N120O72", "method": "Quenched from the melt with the learned potential PET-MAD, and partly relaxed in r²SCAN with the channel's inner planes held. The barriers use this stack's line-up, HSE06 edges for the channel, and dielectric-dependent PBE0 edges for the vibrating glass. The channel is two mirrored halves, whose backs are capped with hydrogen and face each other across a gap.", "check_against_measurements": {"summary": "Barriers for holes were compared with 18 photoemission values from three groups, mostly of simple oxides on GaN. A change of insulator within one group's values was 0.63 eV off, against 1.03 eV for predicting no change, but among the metal oxides alone it was hardly better than predicting no change. Barriers for electrons failed the same check (1.6 eV off, no better than no change), and oxynitrides, the interface's own dipole and the other properties are unchecked.", "properties": {"barrier for holes": {"bar": "missed, with an error in a change of 0.63 eV, where 0.5 was allowed and predicting no change gives 1.03", "least_change_taken_as_resolved": "0.65 eV"}}, "failed": {"barrier for electrons": "an error in a change of 1.63 eV, against a bar of 0.50 and 1.60 for predicting no change"}}, "known_limit": "Against 12 measured cases on GaN and SiC, ten of this method's conduction edges were within about 0.8 eV, as often high as low. MgO's was about 3 eV too low, and that of an oxide of Al and Ti 1.5 eV too high. So a change in the barrier for electrons between insulators was no better than predicting none.", "caveats": ["By our own rule, a cell is partly crystallised if its cations' strongest Bragg peak is over half a perfect crystal's. Glassy ones have 0.15 to 0.4 of it, and some lie between.", "The hybrid's gaps of these glasses can miss those of real films by about 2 eV either way. Silica's is 9.9 eV against a measured 8.9 (Afanas'ev and Stesmans, 2000), and MgO's barriers on GaN are 2.3 eV for holes and 0.1 for electrons, against a measured 1.2 and 2.8 (Supardan and colleagues, 2019)."], "against_photoemission": "This very pair wasn't compared. In the check's ZrO₂ on GaN, the insulator's conduction edge over the channel's valence edge is 0.32 eV below one group's measured value, and the barrier for holes is 0.75 eV above one group's measured value. This design may miss by another amount.", "quench_ps": 13.8, "partly_crystallised": false, "strongest_bragg_peak_of_the_cations": 0.483, "barriers_ev": {"electrons": 1.972, "holes": 0.6}, "r2scan_gap_at_one_k_point_ev": 2.15, "largest_force_left_ev_angstrom": 0.067, "structure_from_learned_potential": {"lattice_angstrom": [[9.567, 5.524, 0.0], [-9.567, 5.524, 0.0], [0.0, 0.0, 44.926]], "sites_fractional": [["Ga", 0.0008, 0.4936, 0.6285], ["Ga", 0.1685, 0.8262, 0.6254], ["Ga", 0.0041, 0.0041, 0.6235], ["Ga", 0.1845, 0.3359, 0.6253], ["Ga", 0.3399, 0.6664, 0.626], ["Ga", 0.3306, 0.1561, 0.6248], ["Ga", 0.5075, 0.5048, 0.6253], ["Ga", 0.6716, 0.8395, 0.6256], ["Ga", 0.4995, 0.996, 0.6236], ["Ga", 0.6671, 0.3315, 0.6166], ["Ga", 0.8378, 0.6696, 0.6274], ["Ga", 0.8344, 0.164, 0.6218], ["N", 0.1662, 0.6584, 0.6116], ["N", 0.3329, 0.9939, 0.6098], ["N", 0.1732, 0.1667, 0.6094], ["N", 0.3425, 0.5027, 0.6099], ["N", 0.5034, 0.8329, 0.61], ["N", 0.4984, 0.3304, 0.6112], ["N", 0.6735, 0.6714, 0.6114], ["N", 0.8354, 0.9989, 0.6089], ["N", 0.6663, 0.1647, 0.609], ["N", 0.8365, 0.4998, 0.6118], ["N", 0.0043, 0.8333, 0.6114], ["N", 0.0083, 0.3325, 0.612], ["Ga", 0.167, 0.6654, 0.5678], ["Ga", 0.3327, 0.9988, 0.5666], ["Ga", 0.1672, 0.1669, 0.5665], ["Ga", 0.3342, 0.5006, 0.5669], ["Ga", 0.5003, 0.8324, 0.5669], ["Ga", 0.4974, 0.333, 0.5663], ["Ga", 0.6679, 0.6679, 0.5676], ["Ga", 0.8332, 0.9987, 0.5661], ["Ga", 0.6662, 0.1646, 0.5652], ["Ga", 0.8366, 0.5027, 0.5667], ["Ga", 0.0009, 0.8334, 0.5675], ["Ga", 0.0024, 0.3345, 0.5676], ["N", 0.0, 0.5, 0.5525], ["N", 0.1667, 0.8333, 0.5525], ["N", 0.0, 0.0, 0.5525], ["N", 0.1667, 0.3333, 0.5525], ["N", 0.3333, 0.6667, 0.5525], ["N", 0.3333, 0.1667, 0.5525], ["N", 0.5, 0.5, 0.5525], ["N", 0.6667, 0.8333, 0.5525], ["N", 0.5, 0.0, 0.5525], ["N", 0.6667, 0.3333, 0.5525], ["N", 0.8333, 0.6667, 0.5525], ["N", 0.8333, 0.1667, 0.5525], ["Ga", 0.0, 0.5, 0.5089], ["Ga", 0.1667, 0.8333, 0.5089], ["Ga", 0.0, 0.0, 0.5089], ["Ga", 0.1667, 0.3333, 0.5089], ["Ga", 0.3333, 0.6667, 0.5089], ["Ga", 0.3333, 0.1667, 0.5089], ["Ga", 0.5, 0.5, 0.5089], ["Ga", 0.6667, 0.8333, 0.5089], ["Ga", 0.5, 0.0, 0.5089], ["Ga", 0.6667, 0.3333, 0.5089], ["Ga", 0.8333, 0.6667, 0.5089], ["Ga", 0.8333, 0.1667, 0.5089], ["N", 0.1667, 0.6667, 0.4947], ["N", 0.3333, 1.0, 0.4947], ["N", 0.1667, 0.1667, 0.4947], ["N", 0.3333, 0.5, 0.4947], ["N", 0.5, 0.8333, 0.4947], ["N", 0.5, 0.3333, 0.4947], ["N", 0.6667, 0.6667, 0.4947], ["N", 0.8333, 1.0, 0.4947], ["N", 0.6667, 0.1667, 0.4947], ["N", 0.8333, 0.5, 0.4947], ["N", 0.0, 0.8333, 0.4947], ["N", 1.0, 0.3333, 0.4947], ["Ga", 0.1667, 0.6667, 0.4511], ["Ga", 0.3333, 1.0, 0.4511], ["Ga", 0.1667, 0.1667, 0.4511], ["Ga", 0.3333, 0.5, 0.4511], ["Ga", 0.5, 0.8333, 0.4511], ["Ga", 0.5, 0.3333, 0.4511], ["Ga", 0.6667, 0.6667, 0.4511], ["Ga", 0.8333, 1.0, 0.4511], ["Ga", 0.6667, 0.1667, 0.4511], ["Ga", 0.8333, 0.5, 0.4511], ["Ga", 0.0, 0.8333, 0.4511], ["Ga", 1.0, 0.3333, 0.4511], ["N", 0.0, 0.5, 0.4369], ["N", 0.1667, 0.8333, 0.4369], ["N", 0.0, 0.0, 0.4369], ["N", 0.1667, 0.3333, 0.4369], ["N", 0.3333, 0.6667, 0.4369], ["N", 0.3333, 0.1667, 0.4369], ["N", 0.5, 0.5, 0.4369], ["N", 0.6667, 0.8333, 0.4369], ["N", 0.5, 0.0, 0.4369], ["N", 0.6667, 0.3333, 0.4369], ["N", 0.8333, 0.6667, 0.4369], ["N", 0.8333, 0.1667, 0.4369], ["Ga", 0.0, 0.5, 0.3933], ["Ga", 0.1667, 0.8333, 0.3933], ["Ga", 0.0, 0.0, 0.3933], ["Ga", 0.1667, 0.3333, 0.3933], ["Ga", 0.3333, 0.6667, 0.3933], ["Ga", 0.3333, 0.1667, 0.3933], ["Ga", 0.5, 0.5, 0.3933], ["Ga", 0.6667, 0.8333, 0.3933], ["Ga", 0.5, 0.0, 0.3933], ["Ga", 0.6667, 0.3333, 0.3933], ["Ga", 0.8333, 0.6667, 0.3933], ["Ga", 0.8333, 0.1667, 0.3933], ["N", 0.1667, 0.6667, 0.379], ["N", 0.3333, 1.0, 0.379], ["N", 0.1667, 0.1667, 0.379], ["N", 0.3333, 0.5, 0.379], ["N", 0.5, 0.8333, 0.379], ["N", 0.5, 0.3333, 0.379], ["N", 0.6667, 0.6667, 0.379], ["N", 0.8333, 1.0, 0.379], ["N", 0.6667, 0.1667, 0.379], ["N", 0.8333, 0.5, 0.379], ["N", 0.0, 0.8333, 0.379], ["N", 1.0, 0.3333, 0.379], ["H", 0.3333, 1.0, 0.3563], ["H", 0.1667, 0.1667, 0.3563], ["H", 0.3333, 0.5, 0.3563], ["H", 0.5, 0.8333, 0.3563], ["H", 0.6667, 0.6667, 0.3563], ["H", 0.6667, 0.1667, 0.3563], ["H", 0.8333, 0.5, 0.3563], ["H", 0.0, 0.8333, 0.3563], ["H", 1.0, 0.3333, 0.3563], ["Ga", 0.9984, 0.5017, 0.0003], ["Ga", 0.1603, 0.8366, 0.0004], ["Ga", 0.9968, 0.0015, 0.0002], ["Ga", 0.1639, 0.3353, 0.0013], ["Ga", 0.3261, 0.665, 0.9981], ["Ga", 0.3322, 0.1674, 0.0078], ["Ga", 0.4884, 0.4979, 0.001], ["Ga", 0.6635, 0.8345, 0.0069], ["Ga", 0.5008, 0.0079, 0.998], ["Ga", 0.6692, 0.3382, 0.9978], ["Ga", 0.8348, 0.6709, 0.9983], ["Ga", 0.8314, 0.1708, 0.9971], ["N", 0.165, 0.6715, 0.014], ["N", 0.3327, 0.0004, 0.0151], ["N", 0.1646, 0.1673, 0.015], ["N", 0.3267, 0.5034, 0.0158], ["N", 0.4954, 0.8353, 0.0129], ["N", 0.5011, 0.3351, 0.0143], ["N", 0.6621, 0.665, 0.0132], ["N", 0.8301, 0.0034, 0.0141], ["N", 0.6671, 0.1714, 0.0131], ["N", 0.8301, 0.5034, 0.0142], ["N", 0.9952, 0.8364, 0.0152], ["N", 0.9952, 0.3323, 0.0145], ["Ga", 0.1663, 0.6668, 0.0574], ["Ga", 0.3334, 0.9982, 0.0586], ["Ga", 0.1651, 0.1669, 0.0589], ["Ga", 0.3321, 0.5008, 0.0583], ["Ga", 0.4972, 0.8332, 0.0578], ["Ga", 0.5027, 0.3349, 0.0584], ["Ga", 0.6671, 0.6652, 0.058], ["Ga", 0.8345, 0.0026, 0.0582], ["Ga", 0.6675, 0.1678, 0.0568], ["Ga", 0.8331, 0.5003, 0.0573], ["Ga", 0.9993, 0.8332, 0.0579], ["Ga", 0.9986, 0.3332, 0.0575], ["N", 0.0, 0.5, 0.0721], ["N", 0.1667, 0.8333, 0.0721], ["N", 0.0, 0.0, 0.0721], ["N", 0.1667, 0.3333, 0.0721], ["N", 0.3333, 0.6667, 0.0721], ["N", 0.3333, 0.1667, 0.0721], ["N", 0.5, 0.5, 0.0721], ["N", 0.6667, 0.8333, 0.0721], ["N", 0.5, 0.0, 0.0721], ["N", 0.6667, 0.3333, 0.0721], ["N", 0.8333, 0.6667, 0.0721], ["N", 0.8333, 0.1667, 0.0721], ["Ga", 0.0, 0.5, 0.1156], ["Ga", 0.1667, 0.8333, 0.1156], ["Ga", 0.0, 0.0, 0.1156], ["Ga", 0.1667, 0.3333, 0.1156], ["Ga", 0.3333, 0.6667, 0.1156], ["Ga", 0.3333, 0.1667, 0.1156], ["Ga", 0.5, 0.5, 0.1156], ["Ga", 0.6667, 0.8333, 0.1156], ["Ga", 0.5, 0.0, 0.1156], ["Ga", 0.6667, 0.3333, 0.1156], ["Ga", 0.8333, 0.6667, 0.1156], ["Ga", 0.8333, 0.1667, 0.1156], ["N", 0.1667, 0.6667, 0.1299], ["N", 0.3333, 1.0, 0.1299], ["N", 0.1667, 0.1667, 0.1299], ["N", 0.3333, 0.5, 0.1299], ["N", 0.5, 0.8333, 0.1299], ["N", 0.5, 0.3333, 0.1299], ["N", 0.6667, 0.6667, 0.1299], ["N", 0.8333, 1.0, 0.1299], ["N", 0.6667, 0.1667, 0.1299], ["N", 0.8333, 0.5, 0.1299], ["N", 0.0, 0.8333, 0.1299], ["N", 1.0, 0.3333, 0.1299], ["Ga", 0.1667, 0.6667, 0.1734], ["Ga", 0.3333, 1.0, 0.1734], ["Ga", 0.1667, 0.1667, 0.1734], ["Ga", 0.3333, 0.5, 0.1734], ["Ga", 0.5, 0.8333, 0.1734], ["Ga", 0.5, 0.3333, 0.1734], ["Ga", 0.6667, 0.6667, 0.1734], ["Ga", 0.8333, 1.0, 0.1734], ["Ga", 0.6667, 0.1667, 0.1734], ["Ga", 0.8333, 0.5, 0.1734], ["Ga", 0.0, 0.8333, 0.1734], ["Ga", 1.0, 0.3333, 0.1734], ["N", 0.0, 0.5, 0.1877], ["N", 0.1667, 0.8333, 0.1877], ["N", 0.0, 0.0, 0.1877], ["N", 0.1667, 0.3333, 0.1877], ["N", 0.3333, 0.6667, 0.1877], ["N", 0.3333, 0.1667, 0.1877], ["N", 0.5, 0.5, 0.1877], ["N", 0.6667, 0.8333, 0.1877], ["N", 0.5, 0.0, 0.1877], ["N", 0.6667, 0.3333, 0.1877], ["N", 0.8333, 0.6667, 0.1877], ["N", 0.8333, 0.1667, 0.1877], ["Ga", 0.0, 0.5, 0.2312], ["Ga", 0.1667, 0.8333, 0.2312], ["Ga", 0.0, 0.0, 0.2312], ["Ga", 0.1667, 0.3333, 0.2312], ["Ga", 0.3333, 0.6667, 0.2312], ["Ga", 0.3333, 0.1667, 0.2312], ["Ga", 0.5, 0.5, 0.2312], ["Ga", 0.6667, 0.8333, 0.2312], ["Ga", 0.5, 0.0, 0.2312], ["Ga", 0.6667, 0.3333, 0.2312], ["Ga", 0.8333, 0.6667, 0.2312], ["Ga", 0.8333, 0.1667, 0.2312], ["N", 0.1667, 0.6667, 0.2455], ["N", 0.3333, 1.0, 0.2455], ["N", 0.1667, 0.1667, 0.2455], ["N", 0.3333, 0.5, 0.2455], ["N", 0.5, 0.8333, 0.2455], ["N", 0.5, 0.3333, 0.2455], ["N", 0.6667, 0.6667, 0.2455], ["N", 0.8333, 1.0, 0.2455], ["N", 0.6667, 0.1667, 0.2455], ["N", 0.8333, 0.5, 0.2455], ["N", 0.0, 0.8333, 0.2455], ["N", 1.0, 0.3333, 0.2455], ["H", 0.3333, 1.0, 0.2682], ["H", 0.1667, 0.1667, 0.2682], ["H", 0.3333, 0.5, 0.2682], ["H", 0.5, 0.8333, 0.2682], ["H", 0.6667, 0.6667, 0.2682], ["H", 0.6667, 0.1667, 0.2682], ["H", 0.8333, 0.5, 0.2682], ["H", 0.0, 0.8333, 0.2682], ["H", 1.0, 0.3333, 0.2682], ["O", 0.8253, 0.3733, 0.9002], ["O", 0.4954, 0.0215, 0.9581], ["Zr", 0.324, 0.9714, 0.6924], ["O", 0.104, 0.3774, 0.9085], ["Zr", 0.2922, 0.4788, 0.7527], ["O", 0.762, 0.4346, 0.7516], ["O", 0.3187, 0.3216, 0.9098], ["O", 0.7965, 0.1967, 0.7192], ["O", 0.4914, 0.2345, 0.7717], ["O", 0.0332, 0.8985, 0.8536], ["O", 0.486, 0.5963, 0.9133], ["Zr", 0.4448, 0.8509, 0.7519], ["O", 0.9395, 0.0581, 0.721], ["O", 0.9859, 0.5007, 0.9604], ["Zr", 0.6537, 0.6906, 0.8887], ["Zr", 0.9257, 0.0008, 0.8664], ["O", 0.5277, 0.0209, 0.8365], ["Zr", 0.0193, 0.8834, 0.9306], ["O", 0.2183, 0.3327, 0.6659], ["Y", 0.7047, 0.4169, 0.8609], ["O", 0.4158, 0.495, 0.7961], ["O", 0.045, 0.1972, 0.8489], ["Y", 0.8813, 0.4372, 0.799], ["O", 0.6399, 0.5994, 0.8488], ["O", 0.3732, 0.6798, 0.8321], ["O", 0.3332, 0.1313, 0.666], ["Y", 0.4132, 0.3248, 0.6918], ["O", 0.1397, 0.2963, 0.7758], ["O", 0.8529, 0.6884, 0.9578], ["Y", 0.5247, 0.3949, 0.9276], ["O", 0.7185, 0.4733, 0.8123], ["Y", 0.8185, 0.5039, 0.6999], ["Zr", 0.1008, 0.7675, 0.872], ["Y", 0.1849, 0.6163, 0.696], ["O", 0.9847, 0.4754, 0.67], ["O", 0.8395, 0.8462, 0.9023], ["Y", 0.5898, 0.4602, 0.7723], ["O", 0.9905, 0.0142, 0.9598], ["Zr", 0.8642, 0.5216, 0.9325], ["O", 0.3818, 0.6488, 0.7247], ["Zr", 0.1057, 0.8058, 0.7518], ["O", 0.8132, 0.157, 0.6622], ["Zr", 0.6402, 0.2198, 0.7452], ["O", 0.2084, 0.941, 0.9039], ["O", 0.2518, 0.7218, 0.8891], ["Y", 0.8831, 0.7355, 0.8161], ["O", 0.583, 0.7975, 0.8635], ["O", 0.0071, 0.655, 0.722], ["O", 0.9375, 0.6046, 0.8515], ["Zr", 0.5581, 0.6936, 0.8198], ["Y", 0.2253, 0.3185, 0.8193], ["Y", 0.7161, 0.0663, 0.8093], ["O", 0.6733, 0.864, 0.6671], ["O", 0.113, 0.3887, 0.7243], ["Y", 0.29, 0.1483, 0.8825], ["O", 0.6732, 0.3548, 0.9563], ["O", 0.5842, 0.8305, 0.7858], ["O", 0.7522, 0.729, 0.7215], ["Zr", 0.4327, 0.8512, 0.8636], ["O", 0.5211, 0.24, 0.8946], ["O", 0.8543, 0.1274, 0.8945], ["Y", 0.5496, 0.6794, 0.695], ["O", 0.5052, 0.0327, 0.7198], ["O", 0.1464, 0.3208, 0.9611], ["O", 0.3147, 0.6554, 0.957], ["Zr", 0.9516, 0.2008, 0.7518], ["O", 0.1646, 0.9656, 0.7187], ["Y", 0.3183, 0.8445, 0.9322], ["O", 0.0905, 0.4721, 0.8242], ["O", 0.321, 0.1937, 0.8337], ["O", 0.7065, 0.5392, 0.9028], ["Zr", 0.6634, 0.0256, 0.6915], ["Y", 0.6591, 0.1512, 0.9208], ["O", 0.6272, 0.8841, 0.7272], ["O", 0.6994, 0.6852, 0.7872], ["O", 0.8204, 0.246, 0.7757], ["Y", 0.0121, 0.2253, 0.6845], ["O", 0.5016, 1.0, 0.6646], ["Y", 0.971, 0.3425, 0.8676], ["O", 0.3581, 0.6624, 0.6662], ["O", 0.7925, 0.2826, 0.8376], ["O", 0.8527, 0.6743, 0.668], ["O", 0.2878, 0.6449, 0.7732], ["O", 0.0007, 0.6992, 0.912], ["Zr", 0.2898, 0.4764, 0.9316], ["O", 0.1624, 0.8732, 0.9608], ["O", 0.9604, 0.8507, 0.7687], ["O", 0.863, 0.0374, 0.7791], ["Zr", 0.2069, 0.6733, 0.8099], ["O", 0.8259, 0.159, 0.9559], ["O", 0.7978, 0.892, 0.8324], ["Zr", 0.7679, 0.8489, 0.7579], ["O", 0.0275, 0.6654, 0.791], ["O", 0.4293, 0.4532, 0.9632], ["Y", 0.9536, 0.8749, 0.6958], ["O", 0.5614, 0.044, 0.7753], ["O", 0.436, 0.4425, 0.7334], ["Y", 0.3991, 0.0661, 0.806], ["O", 0.5037, 0.9525, 0.9023], ["O", 0.189, 0.8146, 0.6664], ["O", 0.5321, 0.5068, 0.6661], ["O", 0.0695, 0.0728, 0.9052], ["O", 0.2534, 0.8425, 0.8384], ["O", 0.0027, 0.0323, 0.6634], ["Zr", 0.9957, 0.1826, 0.9302], ["O", 0.6004, 0.3127, 0.7053], ["O", 0.2773, 0.8083, 0.7234], ["O", 0.2844, 0.8776, 0.7787]]}, "structure_after_r2scan": {"lattice_angstrom": [[9.567, 5.524, 0.0], [-9.567, 5.524, 0.0], [0.0, 0.0, 44.926]], "sites_fractional": [["Ga", 0.0054, 0.4905, 0.6269], ["Ga", 0.1687, 0.825, 0.625], ["Ga", 0.0048, 0.0055, 0.6231], ["Ga", 0.1846, 0.3339, 0.6249], ["Ga", 0.3387, 0.6653, 0.6259], ["Ga", 0.3316, 0.1558, 0.6249], ["Ga", 0.5078, 0.5031, 0.6262], ["Ga", 0.6715, 0.8377, 0.6261], ["Ga", 0.4996, 0.9951, 0.624], ["Ga", 0.6692, 0.3315, 0.6177], ["Ga", 0.8396, 0.6704, 0.6278], ["Ga", 0.8321, 0.1607, 0.6215], ["N", 0.1676, 0.6586, 0.6107], ["N", 0.3336, 0.9934, 0.6098], ["N", 0.1753, 0.1663, 0.6089], ["N", 0.3435, 0.5021, 0.6101], ["N", 0.5038, 0.8321, 0.6102], ["N", 0.5001, 0.3303, 0.6115], ["N", 0.6731, 0.6693, 0.6117], ["N", 0.8337, 0.9963, 0.6086], ["N", 0.6653, 0.1639, 0.6088], ["N", 0.8391, 0.4999, 0.6121], ["N", 0.0053, 0.8342, 0.6113], ["N", 0.0074, 0.3264, 0.6107], ["Ga", 0.1674, 0.6657, 0.5675], ["Ga", 0.3329, 0.9989, 0.5668], ["Ga", 0.1675, 0.167, 0.5664], ["Ga", 0.3346, 0.5007, 0.5672], ["Ga", 0.5005, 0.8324, 0.5672], ["Ga", 0.4977, 0.3331, 0.5668], ["Ga", 0.6677, 0.6678, 0.568], ["Ga", 0.8327, 0.9983, 0.5662], ["Ga", 0.6659, 0.1647, 0.5655], ["Ga", 0.8366, 0.5027, 0.5671], ["Ga", 0.001, 0.8335, 0.5676], ["Ga", 0.0021, 0.3331, 0.5673], ["N", 0.0, 0.5, 0.5525], ["N", 0.1667, 0.8333, 0.5525], ["N", 0.0, 0.0, 0.5525], ["N", 0.1667, 0.3333, 0.5525], ["N", 0.3333, 0.6667, 0.5525], ["N", 0.3333, 0.1667, 0.5525], ["N", 0.5, 0.5, 0.5525], ["N", 0.6667, 0.8333, 0.5525], ["N", 0.5, 0.0, 0.5525], ["N", 0.6667, 0.3333, 0.5525], ["N", 0.8333, 0.6667, 0.5525], ["N", 0.8333, 0.1667, 0.5525], ["Ga", 0.0, 0.5, 0.5089], ["Ga", 0.1667, 0.8333, 0.5089], ["Ga", 0.0, 0.0, 0.5089], ["Ga", 0.1667, 0.3333, 0.5089], ["Ga", 0.3333, 0.6667, 0.5089], ["Ga", 0.3333, 0.1667, 0.5089], ["Ga", 0.5, 0.5, 0.5089], ["Ga", 0.6667, 0.8333, 0.5089], ["Ga", 0.5, 0.0, 0.5089], ["Ga", 0.6667, 0.3333, 0.5089], ["Ga", 0.8333, 0.6667, 0.5089], ["Ga", 0.8333, 0.1667, 0.5089], ["N", 0.1667, 0.6667, 0.4947], ["N", 0.3333, 1.0, 0.4947], ["N", 0.1667, 0.1667, 0.4947], ["N", 0.3333, 0.5, 0.4947], ["N", 0.5, 0.8333, 0.4947], ["N", 0.5, 0.3333, 0.4947], ["N", 0.6667, 0.6667, 0.4947], ["N", 0.8333, 1.0, 0.4947], ["N", 0.6667, 0.1667, 0.4947], ["N", 0.8333, 0.5, 0.4947], ["N", 0.0, 0.8333, 0.4947], ["N", 1.0, 0.3333, 0.4947], ["Ga", 0.1667, 0.6667, 0.4511], ["Ga", 0.3333, 1.0, 0.4511], ["Ga", 0.1667, 0.1667, 0.4511], ["Ga", 0.3333, 0.5, 0.4511], ["Ga", 0.5, 0.8333, 0.4511], ["Ga", 0.5, 0.3333, 0.4511], ["Ga", 0.6667, 0.6667, 0.4511], ["Ga", 0.8333, 1.0, 0.4511], ["Ga", 0.6667, 0.1667, 0.4511], ["Ga", 0.8333, 0.5, 0.4511], ["Ga", 0.0, 0.8333, 0.4511], ["Ga", 1.0, 0.3333, 0.4511], ["N", 0.0, 0.5, 0.4369], ["N", 0.1667, 0.8333, 0.4369], ["N", 0.0, 0.0, 0.4369], ["N", 0.1667, 0.3333, 0.4369], ["N", 0.3333, 0.6667, 0.4369], ["N", 0.3333, 0.1667, 0.4369], ["N", 0.5, 0.5, 0.4369], ["N", 0.6667, 0.8333, 0.4369], ["N", 0.5, 0.0, 0.4369], ["N", 0.6667, 0.3333, 0.4369], ["N", 0.8333, 0.6667, 0.4369], ["N", 0.8333, 0.1667, 0.4369], ["Ga", 0.0, 0.5, 0.3933], ["Ga", 0.1667, 0.8333, 0.3933], ["Ga", 0.0, 0.0, 0.3933], ["Ga", 0.1667, 0.3333, 0.3933], ["Ga", 0.3333, 0.6667, 0.3933], ["Ga", 0.3333, 0.1667, 0.3933], ["Ga", 0.5, 0.5, 0.3933], ["Ga", 0.6667, 0.8333, 0.3933], ["Ga", 0.5, 0.0, 0.3933], ["Ga", 0.6667, 0.3333, 0.3933], ["Ga", 0.8333, 0.6667, 0.3933], ["Ga", 0.8333, 0.1667, 0.3933], ["N", 0.1667, 0.6667, 0.379], ["N", 0.3333, 1.0, 0.379], ["N", 0.1667, 0.1667, 0.379], ["N", 0.3333, 0.5, 0.379], ["N", 0.5, 0.8333, 0.379], ["N", 0.5, 0.3333, 0.379], ["N", 0.6667, 0.6667, 0.379], ["N", 0.8333, 1.0, 0.379], ["N", 0.6667, 0.1667, 0.379], ["N", 0.8333, 0.5, 0.379], ["N", 0.0, 0.8333, 0.379], ["N", 1.0, 0.3333, 0.379], ["H", 0.3333, 1.0, 0.3563], ["H", 0.1667, 0.1667, 0.3563], ["H", 0.3333, 0.5, 0.3563], ["H", 0.5, 0.8333, 0.3563], ["H", 0.6667, 0.6667, 0.3563], ["H", 0.6667, 0.1667, 0.3563], ["H", 0.8333, 0.5, 0.3563], ["H", 0.0, 0.8333, 0.3563], ["H", 1.0, 0.3333, 0.3563], ["Ga", 0.998, 0.5024, 0.9996], ["Ga", 0.1586, 0.8377, 0.9998], ["Ga", 0.9957, 0.0019, 0.9999], ["Ga", 0.1629, 0.3355, 0.0009], ["Ga", 0.3255, 0.6658, 0.9977], ["Ga", 0.332, 0.17, 0.0067], ["Ga", 0.4852, 0.495, 0.0007], ["Ga", 0.6627, 0.8348, 0.0063], ["Ga", 0.4992, 0.0081, 0.9978], ["Ga", 0.6682, 0.3383, 0.998], ["Ga", 0.8329, 0.6706, 0.9982], ["Ga", 0.83, 0.1707, 0.9971], ["N", 0.1644, 0.6726, 0.0137], ["N", 0.3309, 0.0017, 0.0147], ["N", 0.1637, 0.1679, 0.0148], ["N", 0.3253, 0.5041, 0.0156], ["N", 0.4948, 0.8359, 0.0128], ["N", 0.5015, 0.3354, 0.0149], ["N", 0.6594, 0.6641, 0.0129], ["N", 0.8294, 0.0036, 0.0141], ["N", 0.6658, 0.1711, 0.0132], ["N", 0.8303, 0.504, 0.0141], ["N", 0.9936, 0.8367, 0.015], ["N", 0.9942, 0.3332, 0.0144], ["Ga", 0.1661, 0.6669, 0.057], ["Ga", 0.3331, 0.9986, 0.0581], ["Ga", 0.1652, 0.1669, 0.0585], ["Ga", 0.3318, 0.501, 0.0581], ["Ga", 0.4969, 0.8333, 0.0575], ["Ga", 0.5025, 0.3346, 0.0584], ["Ga", 0.6666, 0.665, 0.0577], ["Ga", 0.8343, 0.0026, 0.058], ["Ga", 0.6672, 0.1678, 0.0567], ["Ga", 0.8331, 0.5004, 0.0571], ["Ga", 0.9992, 0.8333, 0.0577], ["Ga", 0.9984, 0.3334, 0.0573], ["N", 0.0, 0.5, 0.0721], ["N", 0.1667, 0.8333, 0.0721], ["N", 0.0, 0.0, 0.0721], ["N", 0.1667, 0.3333, 0.0721], ["N", 0.3333, 0.6667, 0.0721], ["N", 0.3333, 0.1667, 0.0721], ["N", 0.5, 0.5, 0.0721], ["N", 0.6667, 0.8333, 0.0721], ["N", 0.5, 0.0, 0.0721], ["N", 0.6667, 0.3333, 0.0721], ["N", 0.8333, 0.6667, 0.0721], ["N", 0.8333, 0.1667, 0.0721], ["Ga", 0.0, 0.5, 0.1156], ["Ga", 0.1667, 0.8333, 0.1156], ["Ga", 0.0, 0.0, 0.1156], ["Ga", 0.1667, 0.3333, 0.1156], ["Ga", 0.3333, 0.6667, 0.1156], ["Ga", 0.3333, 0.1667, 0.1156], ["Ga", 0.5, 0.5, 0.1156], ["Ga", 0.6667, 0.8333, 0.1156], ["Ga", 0.5, 0.0, 0.1156], ["Ga", 0.6667, 0.3333, 0.1156], ["Ga", 0.8333, 0.6667, 0.1156], ["Ga", 0.8333, 0.1667, 0.1156], ["N", 0.1667, 0.6667, 0.1299], ["N", 0.3333, 1.0, 0.1299], ["N", 0.1667, 0.1667, 0.1299], ["N", 0.3333, 0.5, 0.1299], ["N", 0.5, 0.8333, 0.1299], ["N", 0.5, 0.3333, 0.1299], ["N", 0.6667, 0.6667, 0.1299], ["N", 0.8333, 1.0, 0.1299], ["N", 0.6667, 0.1667, 0.1299], ["N", 0.8333, 0.5, 0.1299], ["N", 0.0, 0.8333, 0.1299], ["N", 1.0, 0.3333, 0.1299], ["Ga", 0.1667, 0.6667, 0.1734], ["Ga", 0.3333, 1.0, 0.1734], ["Ga", 0.1667, 0.1667, 0.1734], ["Ga", 0.3333, 0.5, 0.1734], ["Ga", 0.5, 0.8333, 0.1734], ["Ga", 0.5, 0.3333, 0.1734], ["Ga", 0.6667, 0.6667, 0.1734], ["Ga", 0.8333, 1.0, 0.1734], ["Ga", 0.6667, 0.1667, 0.1734], ["Ga", 0.8333, 0.5, 0.1734], ["Ga", 0.0, 0.8333, 0.1734], ["Ga", 1.0, 0.3333, 0.1734], ["N", 0.0, 0.5, 0.1877], ["N", 0.1667, 0.8333, 0.1877], ["N", 0.0, 0.0, 0.1877], ["N", 0.1667, 0.3333, 0.1877], ["N", 0.3333, 0.6667, 0.1877], ["N", 0.3333, 0.1667, 0.1877], ["N", 0.5, 0.5, 0.1877], ["N", 0.6667, 0.8333, 0.1877], ["N", 0.5, 0.0, 0.1877], ["N", 0.6667, 0.3333, 0.1877], ["N", 0.8333, 0.6667, 0.1877], ["N", 0.8333, 0.1667, 0.1877], ["Ga", 0.0, 0.5, 0.2312], ["Ga", 0.1667, 0.8333, 0.2312], ["Ga", 0.0, 0.0, 0.2312], ["Ga", 0.1667, 0.3333, 0.2312], ["Ga", 0.3333, 0.6667, 0.2312], ["Ga", 0.3333, 0.1667, 0.2312], ["Ga", 0.5, 0.5, 0.2312], ["Ga", 0.6667, 0.8333, 0.2312], ["Ga", 0.5, 0.0, 0.2312], ["Ga", 0.6667, 0.3333, 0.2312], ["Ga", 0.8333, 0.6667, 0.2312], ["Ga", 0.8333, 0.1667, 0.2312], ["N", 0.1667, 0.6667, 0.2455], ["N", 0.3333, 1.0, 0.2455], ["N", 0.1667, 0.1667, 0.2455], ["N", 0.3333, 0.5, 0.2455], ["N", 0.5, 0.8333, 0.2455], ["N", 0.5, 0.3333, 0.2455], ["N", 0.6667, 0.6667, 0.2455], ["N", 0.8333, 1.0, 0.2455], ["N", 0.6667, 0.1667, 0.2455], ["N", 0.8333, 0.5, 0.2455], ["N", 0.0, 0.8333, 0.2455], ["N", 1.0, 0.3333, 0.2455], ["H", 0.3333, 1.0, 0.2682], ["H", 0.1667, 0.1667, 0.2682], ["H", 0.3333, 0.5, 0.2682], ["H", 0.5, 0.8333, 0.2682], ["H", 0.6667, 0.6667, 0.2682], ["H", 0.6667, 0.1667, 0.2682], ["H", 0.8333, 0.5, 0.2682], ["H", 0.0, 0.8333, 0.2682], ["H", 1.0, 0.3333, 0.2682], ["O", 0.8189, 0.3701, 0.9006], ["O", 0.4895, 0.0184, 0.9579], ["Zr", 0.3158, 0.9678, 0.692], ["O", 0.0994, 0.3728, 0.9078], ["Zr", 0.2769, 0.4764, 0.7532], ["O", 0.7384, 0.4334, 0.7545], ["O", 0.308, 0.3142, 0.9102], ["O", 0.7806, 0.1971, 0.7193], ["O", 0.4701, 0.2237, 0.7717], ["O", 0.9961, 0.8778, 0.8529], ["O", 0.4845, 0.5829, 0.9174], ["Zr", 0.4315, 0.8482, 0.752], ["O", 0.9182, 0.0619, 0.7176], ["O", 0.9857, 0.5045, 0.9598], ["Zr", 0.6457, 0.6835, 0.8905], ["Zr", 0.9065, 0.9985, 0.8665], ["O", 0.5167, 0.0146, 0.8363], ["Zr", 0.0097, 0.8816, 0.9299], ["O", 0.2186, 0.3323, 0.6653], ["Y", 0.6941, 0.4061, 0.8621], ["O", 0.3978, 0.4922, 0.7981], ["O", 0.0267, 0.1904, 0.8483], ["Y", 0.8664, 0.4302, 0.7994], ["O", 0.653, 0.6154, 0.8488], ["O", 0.3647, 0.6929, 0.8295], ["O", 0.3308, 0.1309, 0.6659], ["Y", 0.3942, 0.32, 0.6927], ["O", 0.1266, 0.2853, 0.7745], ["O", 0.8461, 0.6867, 0.9579], ["Y", 0.5145, 0.3862, 0.9281], ["O", 0.7002, 0.4602, 0.8143], ["Y", 0.7729, 0.5332, 0.7076], ["Zr", 0.0864, 0.7627, 0.8714], ["Y", 0.1716, 0.6138, 0.6962], ["O", 0.0114, 0.4573, 0.6665], ["O", 0.8243, 0.8461, 0.904], ["Y", 0.5618, 0.4454, 0.7766], ["O", 0.9865, 0.0141, 0.9595], ["Zr", 0.8561, 0.5187, 0.9327], ["O", 0.3648, 0.6445, 0.7246], ["Zr", 0.0898, 0.7991, 0.7504], ["O", 0.8025, 0.1531, 0.6615], ["Zr", 0.6258, 0.2185, 0.7451], ["O", 0.1954, 0.9368, 0.903], ["O", 0.238, 0.718, 0.889], ["Y", 0.8642, 0.717, 0.8165], ["O", 0.5457, 0.7653, 0.8673], ["O", 0.9913, 0.6404, 0.7224], ["O", 0.9352, 0.5919, 0.8504], ["Zr", 0.5476, 0.6963, 0.8212], ["Y", 0.2049, 0.3096, 0.8185], ["Y", 0.7063, 0.0646, 0.8094], ["O", 0.6744, 0.8603, 0.6675], ["O", 0.1012, 0.3865, 0.7242], ["Y", 0.2818, 0.1457, 0.8821], ["O", 0.6695, 0.3539, 0.9566], ["O", 0.5662, 0.8187, 0.7846], ["O", 0.7334, 0.7096, 0.7211], ["Zr", 0.4178, 0.8473, 0.8634], ["O", 0.5128, 0.2373, 0.8938], ["O", 0.8433, 0.1247, 0.8953], ["Y", 0.5303, 0.6754, 0.6946], ["O", 0.4955, 0.0295, 0.7197], ["O", 0.1343, 0.3188, 0.9611], ["O", 0.3135, 0.6538, 0.9567], ["Zr", 0.9363, 0.1964, 0.7505], ["O", 0.1457, 0.9572, 0.7163], ["Y", 0.31, 0.8414, 0.9318], ["O", 0.0833, 0.4652, 0.8232], ["O", 0.3052, 0.188, 0.8336], ["O", 0.6972, 0.5309, 0.9032], ["Zr", 0.6605, 0.0252, 0.6922], ["Y", 0.6538, 0.1459, 0.9208], ["O", 0.6138, 0.8746, 0.7267], ["O", 0.684, 0.678, 0.7888], ["O", 0.8103, 0.2446, 0.7752], ["Y", 0.0085, 0.2494, 0.6826], ["O", 0.4983, 0.997, 0.6648], ["Y", 0.9648, 0.3441, 0.8673], ["O", 0.3529, 0.6606, 0.666], ["O", 0.7834, 0.2764, 0.8381], ["O", 0.8545, 0.6852, 0.668], ["O", 0.265, 0.6394, 0.7725], ["O", 0.9838, 0.6962, 0.911], ["Zr", 0.2815, 0.4691, 0.9321], ["O", 0.156, 0.8714, 0.9602], ["O", 0.9397, 0.8406, 0.7662], ["O", 0.8435, 0.0276, 0.7768], ["Zr", 0.1895, 0.6701, 0.8095], ["O", 0.8198, 0.1567, 0.9561], ["O", 0.7615, 0.9076, 0.8342], ["Zr", 0.7472, 0.8362, 0.7582], ["O", 0.0086, 0.6585, 0.7905], ["O", 0.4076, 0.4231, 0.965], ["Y", 0.9383, 0.8897, 0.6944], ["O", 0.5486, 0.0399, 0.7752], ["O", 0.4223, 0.4402, 0.7348], ["Y", 0.3844, 0.0586, 0.8062], ["O", 0.4921, 0.9529, 0.9018], ["O", 0.1894, 0.8097, 0.6655], ["O", 0.5299, 0.503, 0.6674], ["O", 0.0579, 0.0687, 0.904], ["O", 0.2382, 0.8434, 0.8385], ["O", 0.002, 0.0455, 0.662], ["Zr", 0.9882, 0.1792, 0.9301], ["O", 0.5838, 0.3139, 0.7074], ["O", 0.2643, 0.8087, 0.7234], ["O", 0.2675, 0.8724, 0.7785]]}, "definitions": "The barrier for holes is the channel's valence edge less the insulator's, and that for electrons is the insulator's conduction edge less the channel's. By our own rule, the glass's valence edge passes over one filled level for every 20 anions, which in oxides usually puts it 0.2 to 0.7 eV under the highest, and with nitrogen can put it further. Its conduction edge passes over up to as many empty levels that are spread over fewer than ten atoms.", "run_times": ["r²SCAN and HSE06 on the channel's crystal (4 atoms): 11 s on 16 vCPUs (Intel Xeon).", "melt, quench and vibrations of the glass with PET-MAD, 6 runs (99 atoms): 1,968 to 2,516 s each on 4 vCPUs (AMD EPYC).", "r²SCAN relaxation of the glass in the DFT code, 6 runs (99 atoms): 97 to 996 s each on 16 vCPUs (AMD EPYC, Intel Xeon).", "levels of the glass in the DFT code, once with HSE06 and twice with dielectric-dependent PBE0, 6 runs (99 atoms): 216 to 471 s each on 16 vCPUs (AMD EPYC, Intel Xeon).", "melt and quench of the insulator on the channel with PET-MAD, 10 runs (276 atoms): 703 to 1,451 s each on 16 vCPUs (AMD EPYC, Intel Xeon).", "r²SCAN relaxation of the stack in the DFT code, 10 runs (366 atoms): 342 to 934 s each on 16 vCPUs (AMD EPYC, Intel Xeon)."]}